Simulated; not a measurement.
{"formula": "Sr5Ca6La", "space_group": "Immm", "property": "relaxed structure and formation energy", "method": {"name": "r²SCAN", "program": "dft", "known_error": "On alloys and other crystals with few anions or none in our tests, it missed measured formation enthalpies by 0.05 eV per atom and volumes by 1.5% on average. Its competing phases and elements may have used any of our builds. Put on one zero, their energies agreed within 0.13 meV per atom in nine of ten, but about one magnetic run in fifty ended in another state."}, "notes": ["A learned potential took the relaxation's first steps, and DFT finished it. No distortion of lower symmetry was looked for, except any that an order of spins or orbitals brings, so the crystal may be unstable against one.", "The hull is built from a list of measured and predicted phases of these elements, in the same method. Most of those were relaxed by a learned potential and then loosely by DFT, which in a few left the potential's cell as it was.", "The states at the Fermi level are averaged over about 0.1 eV.", "A label such as Sr1 counts that element's sites, in the structure's order.", "Our list of phases has no other structure of this formula, so none was compared.", "r²SCAN can give a metal moments that are too large, or that the real one lacks, and can choose the wrong order."], "caution": "Some of these results are doubtful; see the notes after them.", "values": {"formation_energy_eV_per_atom": 0.036, "energy_above_hull_meV_per_atom": 43, "cohesive_energy_eV_per_atom": 2.08, "band_gap_eV": 0.0, "states_at_fermi_level_per_eV_per_atom": 0.85, "unenhanced_sommerfeld_coefficient_mJ_per_K2_per_mol_of_atoms": 2.0, "density_g_per_cm3": 2.36, "volume_Å3_per_atom": 48.01, "magnetic_order": "antiferromagnetic", "kind_of_order_is_decided_in_this_method": true, "net_moment_μB_per_formula_unit": 0.0, "dimensions_of_bonding": 3, "is_polar": false, "nearest_neighbours_Å": {"Ca–La": 3.83, "Sr–Ca": 3.9}, "neighbours": {"Sr1": "8 Ca (4 at 3.96 and 4 at 4.06 Å) and 4 Sr at 4.53 Å", "Sr2": "8 Ca (4 at 3.90, 2 at 3.92 and 2 at 4.08 Å), 4 Sr (2 at 4.53 and 2 at 4.64 Å) and 2 La at 4.59 Å", "Sr3": "8 Ca (6 at 4.02 and 2 at 4.06 Å) and 6 Sr (4 at 4.53 and 2 at 4.64 Å)", "Ca1": "2 La at 3.86 Å, 6 Sr (2 at 3.92 and 4 at 4.06 Å) and 1 Ca at 4.30 Å", "Ca2": "1 La at 3.83 Å and 7 Sr at 3.90 to 4.08 Å", "La": "8 Ca (4 at 3.83 and 4 at 3.86 Å) [cube]"}, "lowest_mixture_of_other_formulas": [{"formula": "Sr2Ca", "space_group": "P-3m1", "share_of_atoms": 0.625, "formation_energy_eV_per_atom": -0.01, "structure_is_from": "our own calculations"}, {"formula": "Ca", "share_of_atoms": 0.292}, {"formula": "La", "share_of_atoms": 0.083}], "energy_above_that_mixture_meV_per_atom": 43}, "structure": {"cell": {"a": 6.413, "b": 9.272, "c": 19.377}, "sites": [["Sr", "2a", 0, 0, 0], ["Sr", "4i", 0, 0, 0.3308], ["Sr", "4j", 0.5, 0, 0.1653], ["Ca", "4h", 0, 0.2316, 0.5], ["Ca", "8l", 0, 0.2617, 0.1613], ["La", "2d", 0.5, 0, 0.5]], "relaxed_in": "r²SCAN", "before_relaxation": {"source": "a calculated one from the Alexandria database", "space_group": "Immm", "cell": {"a": 5.837, "b": 11.049, "c": 17.335}, "sites": [["Sr", "2a", 0, 0, 0], ["Sr", "4i", 0, 0, 0.3345], ["Sr", "4j", 0.5, 0, 0.1653], ["Ca", "4h", 0, 0.2394, 0.5], ["Ca", "8l", 0, 0.2558, 0.163], ["La", "2d", 0.5, 0, 0.5]]}}, "notes_on_the_results": {"notes": ["The crystal's relaxation moved far from the starting structure.", "The formation energy is relative to fcc Sr (ferromagnetic in r²SCAN, unlike the real metal; the moments lower that metal by about 8 meV per Sr atom), fcc Ca and double hcp La.", "In its magnetic order, a distortion strains the crystal by up to 0.8% and shifts atoms by up to 0.06 Å, which is averaged out in the structure that is given."]}, "run_times": {"relaxation_and_ground_state": ["The learned potential PET-MAD, first guess at the structure, which DFT may not use (12 atoms): 13 s on 4 vCPUs (AMD EPYC).", "r²SCAN single point, 2 runs (12 atoms): 15 s (72 k-points, light settings) and 40 s (24 k-points, spin-polarised) on 4 vCPUs (AMD EPYC).", "r²SCAN single point, 22 runs (spin-polarised, light settings): from 19 s (12 atoms, 72 k-points) to 3.3 min (24 atoms, 36 k-points) on 16 vCPUs, summing to 17 min.", "r²SCAN relaxation, 13 runs (spin-polarised): from 61 s (12 atoms, 64 k-points, 6 steps) to 6.2 min (24 atoms, 36 k-points, 12 steps) on 16 vCPUs, summing to 30 min.", "r²SCAN single point (24 atoms, 36 k-points, spin-polarised, light settings): 4.9 min on 16 vCPUs (AMD EPYC).", "r²SCAN single point with band energies (24 atoms, 120 k-points, bands at 86 k-points, spin-polarised): 7.8 min on 16 vCPUs (AMD EPYC).", "Together these used 16 vCPU-hours."]}}